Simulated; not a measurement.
{"formula": "Y2ZrRhPt2Zn3", "space_group": "Amm2", "property": "Bader charges", "method": {"name": "r²SCAN, with Bader's analysis of the density", "program": "our DFT code", "known_error": "In our tests on over 100 crystals, our DFT code's and VASP's mean charges of an element differed by 0.01 e in the median, and by about 0.3 e at most, in perchlorates, where our DFT code's match a calculation with all the electrons."}, "notes": ["Sites are numbered by element in the order of the structure's list, and are given only where an element's atoms differ by 0.05 e or more.", "A Bader charge is not an oxidation state: in a salt it's usually smaller, and in an alloy it also counts how the atoms share the space.", "Our own script averages the atoms' charges, and gives any maximum of the density on a bond between two like atoms of a non-metal or metalloid to those atoms.", "Electrons between the atoms, as in an electride, count as an atom's unless the density has a maximum there.", "The values leave out spin–orbit coupling."], "structure": {"cell": {"a": 3.839, "b": 12.191, "c": 7.176}, "sites": [["Y", "4d", 0, 0.2076, 0], ["Zr", "2a", 0, 0, 0.4216], ["Rh", "2a", 0, 0, 0.7858], ["Pt", "4e", 0.5, 0.1515, 0.302], ["Zn", "2b", 0.5, 0, 0.036], ["Zn", "4e", 0.5, 0.1271, 0.6817]], "relaxed_in": "r²SCAN", "starting_structure": "a calculated one from the Open Quantum Materials Database"}, "values": {"mean_charges_e": {"Y": 1.73, "Zr": 1.72, "Rh": -1.32, "Pt": -1.88, "Zn": -0.03}, "charges_of_unlike_sites_e": {"Zn1": 0.06, "Zn2": -0.08}, "mean_basin_volumes_Å3": {"Y": 14.8, "Zr": 14.2, "Rh": 21.9, "Pt": 27.3, "Zn": 15.9}}, "ground_state": {"method": "r²SCAN", "program": "our DFT code", "energy_above_hull_meV_per_atom": 59, "magnetic_order": "none"}, "run_times": {"this_property": ["Our DFT code, r²SCAN single point with Bader charges (9 atoms, 528 k-points): 55 s on 4 vCPUs (AMD EPYC)."]}}